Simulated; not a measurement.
{"material": "amorphous Ge₃₈Ga₂₇Se₃₅", "family": "selector and phase-change alloys", "design": {"base": "Ge", "second": "Ga", "second_percent": 27, "third": "Se", "third_percent": 35, "fourth": null, "fourth_percent": 0}, "nominal_atomic_percent": {"Ga": 27.0, "Ge": 38.0, "Se": 35.0}, "method": "One cell of this glass, which learned potentials quenched from the melt and DFT then relaxed. One cell's values scatter about the glass's. The melts were cooled under a load, which was chosen to bring six trial glasses near their measured densities. So fast a quench leaves more disorder than a real glass has, and the composition may really crystallise or unmix. The cells were relaxed in r²SCAN+rVV10 at one k-point, without spin, first by VASP and then more tightly by our DFT code, which moved this cell's atoms by up to 0.03 Å. The density, the neighbours, the spectrum and HSE06's levels are our DFT code's, of the cells as it left them. The moduli, the formation energy and any dielectric constant are VASP's, of the cells as VASP had left them. A cell counts as relaxed if no force is over 0.15 eV/Å. A learned potential proposes how the ions follow a strain or a field, and directions in which it slides are pinned. That can leave one cell's modulus a fifth too high. The moduli are Voigt's averages, an upper bound. Neighbours are counted within 0.4 Å of the sum of their covalent radii but not across four-membered rings, and their means are over the atoms. The mean bond length averages each kind of bond's median. The formation energy is from the elements' crystals and molecules, whose runs had their own cutoff and k-meshes, with no correction. The electrons' responses are plain r²SCAN's. The spectrum is our DFT code's, of independent electrons on a 2×2×2 mesh, with the empty bands raised by HSE06's shift. Tauc's line is fitted where α is 100,000 to 400,000 per cm. The index is at 1550 nm, from that spectrum alone. The index leaves out the defects' absorption, below the Tauc gap or under 0.25 eV in r²SCAN. From that cut up to the foot of the range of Tauc's fit, or to 0.2 eV above the cut if that is higher, ε₂ is capped by a curve of Tauc's form, (1 − cut/E)², which is scaled to meet the spectrum there, so that ε₂ falls to zero with no step. That shape is a choice. The cut, and the share of ε₂ that the cap keeps, are the whole glass's. A nearly gapless cell's index can be a fifth from the others'. In plain r²SCAN this cell's gap is 0.35 eV at Γ, but it has none on the spectrum's mesh, so a gap at Γ overstates its band gap.", "check_against_measurements": {"summary": "Against measurements on chalcogenide films and glasses, this method's mean error, and its root-mean-square error in a change, were: density 3% low and 4% (32 cases, and 1 with no value); Young's modulus 14% low and 20% (32 cases); index 7% high and 11% (18 cases); dielectric constant κ 4% high and 24% (8 cases, and 2 with no value); Tauc gap 22% low and 29% (27 cases). Over amorphous materials of all sorts, they were 1% high and 2% for 50 bond lengths, and 1% high and 13% for 53 coordination numbers. Between like materials the Tauc gap did no better than predicting no change. There were too few cases to judge dielectric constant κ. No formation energy or thermal conductivity was compared. The check didn't have the cap on the spectrum, or our DFT code's relaxation, spectra and levels, so the errors with those are untested.", "properties": {"density": {"bar": "met", "least_change_taken_as_resolved": "10%"}, "Young's modulus": {"bar": "missed, with an error in a change of 20%, against a bar of 13% and 44% for predicting no change", "least_change_taken_as_resolved": "22%"}, "refractive index": {"bar": "missed, with an error in a change of 11%, against a bar of 3.5% and 22% for predicting no change", "least_change_taken_as_resolved": "13%"}, "mean bond length": {"bar": "missed, with an error in a change of 2.7% among films, against a bar of 2% and 22% for predicting no change", "least_change_taken_as_resolved": "4%"}, "mean coordination number": {"bar": "missed, with an error in a change of 13% (15% among films), against a bar of 10% and 69% for predicting no change", "least_change_taken_as_resolved": "17%"}}, "failed": {"Tauc gap, between like materials": "an error in a change of 29%, against a bar of 9% and 24% for predicting no change"}}, "atoms_in_the_cell": {"Ga": 28, "Ge": 39, "Se": 36}, "density_g_per_cm3": 4.993, "youngs_modulus_gpa": null, "mean_coordination": 3.592, "mean_bond_length_angstrom": 2.47, "formation_energy_ev_per_atom": -0.243, "refractive_index": 3.411, "tauc_gap_ev": 1.093, "bulk_modulus_gpa": null, "shear_modulus_gpa": null, "hse06_gap_between_levels_at_gamma_ev": 0.477, "failures": ["It gave no response to a field. As VASP had left it, its gap in r²SCAN is under 0.25 eV, which is too narrow for a finite field."], "structure_from_the_learned_potential": {"cubic_cell_side_angstrom": 13.674, "positions_angstrom": {"Ga": [[12.989, 3.943, 7.924], [11.44, 7.766, 13.445], [12.648, 8.876, 7.776], [4.187, 10.925, 3.92], [13.01, 5.956, 4.144], [1.15, 11.928, 2.295], [3.219, 7.576, 11.734], [1.101, 10.795, 7.239], [3.968, 2.163, 11.883], [12.057, 11.128, 5.604], [9.001, 2.798, 9.159], [7.694, 6.881, 1.122], [8.437, 12.081, 13.58], [2.47, 0.577, 5.539], [0.328, 2.736, 3.551], [4.024, 10.112, 0.883], [0.911, 0.728, 9.973], [1.652, 4.399, 10.735], [0.175, 10.612, 12.237], [10.276, 4.422, 5.481], [0.471, 4.829, 0.785], [6.625, 4.534, 3.135], [8.458, 13.14, 6.686], [6.997, 8.146, 12.819], [7.88, 7.866, 5.092], [11.208, 4.832, 11.415], [7.939, 2.82, 12.786], [3.711, 8.367, 8.003]], "Ge": [[2.397, 5.321, 6.319], [12.877, 12.568, 3.744], [8.428, 12.009, 2.453], [10.606, 13.262, 3.01], [7.709, 10.325, 11.994], [7.225, 0.431, 12.82], [2.093, 9.626, 11.038], [10.03, 6.811, 5.612], [8.488, 1.661, 3.688], [4.596, 3.169, 3.578], [11.478, 10.419, 1.679], [9.947, 6.532, 10.203], [2.306, 4.127, 4.089], [6.194, 13.546, 5.759], [5.475, 10.071, 8.037], [6.704, 13.605, 10.372], [2.776, 12.451, 7.1], [4.821, 11.557, 6.215], [7.13, 8.457, 7.371], [2.946, 13.217, 9.373], [7.626, 6.573, 11.086], [4.845, 1.057, 2.216], [4.628, 1.881, 5.73], [10.66, 7.474, 7.919], [9.255, 9.446, 8.129], [6.078, 11.171, 10.255], [11.809, 11.759, 11.279], [2.823, 4.147, 8.525], [4.828, 0.537, 13.489], [6.832, 4.053, 8.871], [4.692, 1.2, 9.737], [6.656, 6.558, 8.88], [3.566, 12.098, 13.212], [6.761, 13.628, 3.384], [6.709, 4.29, 11.346], [3.697, 11.46, 10.871], [4.875, 2.862, 7.99], [9.676, 11.014, 6.272], [9.741, 10.315, 10.505]], "Se": [[10.937, 12.266, 13.584], [9.673, 8.782, 0.974], [11.275, 8.39, 11.078], [1.407, 6.08, 12.501], [4.23, 6.591, 9.581], [1.398, 8.834, 8.841], [11.706, 5.375, 0.117], [3.131, 13.234, 3.255], [0.088, 9.322, 5.58], [0.017, 5.877, 6.53], [11.44, 7.675, 3.885], [8.32, 10.253, 4.384], [2.312, 9.795, 2.697], [3.571, 7.325, 5.856], [13.332, 9.102, 0.472], [10.844, 3.029, 7.438], [10.092, 2.712, 11.433], [10.09, 0.717, 5.218], [8.187, 4.435, 1.223], [0.519, 2.493, 1.2], [12.563, 11.353, 8.139], [4.62, 7.901, 13.626], [1.508, 2.27, 11.811], [6.458, 6.968, 3.304], [5.879, 10.401, 2.326], [0.063, 0.864, 5.019], [13.142, 5.157, 9.951], [10.031, 1.641, 1.85], [1.104, 2.329, 7.9], [4.59, 4.414, 12.433], [8.002, 3.613, 5.016], [11.833, 3.932, 3.635], [12.277, 0.326, 10.501], [1.379, 6.08, 2.769], [1.167, 12.548, 13.58], [8.777, 0.295, 9.038]]}}, "structure_relaxed_by_dft": {"cubic_cell_side_angstrom": 13.639, "positions_angstrom": {"Ga": [[12.984, 3.943, 7.92], [11.35, 7.78, 13.403], [12.619, 8.821, 7.736], [4.248, 10.856, 3.879], [12.987, 5.959, 4.123], [1.17, 11.918, 2.257], [3.213, 7.513, 11.694], [1.097, 10.745, 7.172], [3.919, 2.176, 11.808], [11.963, 11.089, 5.565], [8.984, 2.772, 9.154], [7.68, 6.868, 1.141], [8.365, 12.118, 13.558], [2.498, 0.567, 5.528], [0.339, 2.703, 3.625], [3.993, 10.075, 0.843], [0.9, 0.732, 9.9], [1.641, 4.392, 10.754], [0.156, 10.583, 12.182], [10.287, 4.372, 5.488], [0.464, 4.742, 0.819], [6.627, 4.511, 3.171], [8.447, 13.156, 6.652], [7.032, 8.172, 12.804], [7.867, 7.821, 5.121], [11.175, 4.791, 11.376], [7.921, 2.81, 12.767], [3.727, 8.351, 7.993]], "Ge": [[2.391, 5.323, 6.363], [12.862, 12.538, 3.713], [8.356, 11.924, 2.423], [10.59, 13.212, 2.892], [7.669, 10.349, 11.969], [7.183, 0.438, 12.711], [2.085, 9.582, 11.029], [10.009, 6.756, 5.597], [8.514, 1.688, 3.654], [4.592, 3.151, 3.582], [11.399, 10.457, 1.659], [9.909, 6.478, 10.182], [2.318, 4.102, 4.161], [6.188, 13.525, 5.701], [5.491, 10.048, 8.021], [6.66, 13.581, 10.288], [2.798, 12.37, 7.045], [4.861, 11.494, 6.168], [7.114, 8.389, 7.377], [2.933, 13.165, 9.32], [7.636, 6.573, 11.119], [4.835, 1.092, 2.202], [4.633, 1.873, 5.73], [10.591, 7.479, 7.923], [9.218, 9.457, 8.14], [6.06, 11.156, 10.221], [11.77, 11.751, 11.244], [2.872, 4.204, 8.577], [4.779, 0.567, 13.421], [6.851, 4.05, 8.86], [4.659, 1.202, 9.667], [6.667, 6.536, 8.903], [3.554, 12.072, 13.151], [6.775, 13.628, 3.324], [6.711, 4.296, 11.357], [3.678, 11.407, 10.812], [4.882, 2.888, 7.963], [9.576, 10.981, 6.264], [9.712, 10.302, 10.492]], "Se": [[10.885, 12.293, 13.541], [9.578, 8.812, 0.988], [11.235, 8.369, 11.034], [1.43, 6.053, 12.522], [4.248, 6.574, 9.571], [1.415, 8.818, 8.787], [11.624, 5.396, 0.071], [3.164, 13.17, 3.227], [0.056, 9.273, 5.525], [13.634, 5.896, 6.513], [11.36, 7.633, 3.828], [8.131, 10.2, 4.498], [2.309, 9.771, 2.683], [3.602, 7.294, 5.851], [13.253, 9.115, 0.473], [10.84, 3.007, 7.452], [10.07, 2.655, 11.409], [10.092, 0.716, 5.172], [8.122, 4.415, 1.222], [0.522, 2.392, 1.279], [12.535, 11.334, 8.069], [4.648, 7.892, 13.56], [1.441, 2.237, 11.783], [6.445, 6.934, 3.328], [5.908, 10.358, 2.246], [0.063, 0.817, 5.076], [13.115, 5.19, 9.932], [10.045, 1.735, 1.829], [1.133, 2.34, 7.888], [4.602, 4.391, 12.475], [7.985, 3.591, 5.062], [11.808, 3.913, 3.637], [12.226, 0.316, 10.379], [1.417, 6.018, 2.8], [1.16, 12.535, 13.503], [8.767, 0.261, 9.034]]}}, "structure_as_vasp_had_left_it": {"cubic_cell_side_angstrom": 13.655, "positions_angstrom": {"Ga": [[13.006, 3.943, 7.926], [11.367, 7.788, 13.414], [12.634, 8.829, 7.747], [4.248, 10.875, 3.886], [12.999, 5.972, 4.127], [1.172, 11.932, 2.262], [3.217, 7.512, 11.71], [1.101, 10.757, 7.19], [3.928, 2.174, 11.821], [11.983, 11.109, 5.582], [8.996, 2.765, 9.165], [7.687, 6.869, 1.14], [8.376, 12.121, 13.574], [2.494, 0.581, 5.547], [0.342, 2.718, 3.619], [3.995, 10.086, 0.85], [0.904, 0.732, 9.911], [1.648, 4.394, 10.767], [0.154, 10.591, 12.2], [10.306, 4.376, 5.494], [0.455, 4.759, 0.82], [6.638, 4.516, 3.171], [8.452, 13.168, 6.66], [7.043, 8.177, 12.821], [7.878, 7.829, 5.124], [11.186, 4.795, 11.385], [7.923, 2.811, 12.779], [3.73, 8.36, 8.004]], "Ge": [[2.395, 5.333, 6.369], [12.881, 12.556, 3.724], [8.366, 11.946, 2.429], [10.606, 13.223, 2.895], [7.679, 10.353, 11.981], [7.195, 0.434, 12.732], [2.087, 9.586, 11.05], [10.019, 6.76, 5.604], [8.524, 1.691, 3.661], [4.598, 3.159, 3.583], [11.411, 10.461, 1.666], [9.921, 6.485, 10.193], [2.323, 4.117, 4.16], [6.19, 13.544, 5.712], [5.493, 10.062, 8.032], [6.671, 13.593, 10.305], [2.795, 12.39, 7.055], [4.861, 11.51, 6.177], [7.121, 8.406, 7.377], [2.937, 13.18, 9.336], [7.644, 6.58, 11.127], [4.835, 1.095, 2.206], [4.636, 1.882, 5.736], [10.604, 7.487, 7.932], [9.23, 9.47, 8.143], [6.067, 11.166, 10.237], [11.785, 11.765, 11.259], [2.888, 4.224, 8.591], [4.784, 0.565, 13.44], [6.868, 4.053, 8.861], [4.67, 1.203, 9.677], [6.678, 6.544, 8.901], [3.557, 12.084, 13.172], [6.777, 13.647, 3.33], [6.718, 4.297, 11.364], [3.68, 11.416, 10.829], [4.891, 2.895, 7.972], [9.591, 10.996, 6.265], [9.721, 10.32, 10.498]], "Se": [[10.903, 12.305, 13.563], [9.586, 8.818, 0.981], [11.253, 8.382, 11.043], [1.421, 6.061, 12.536], [4.255, 6.576, 9.58], [1.412, 8.822, 8.803], [11.633, 5.4, 0.069], [3.163, 13.19, 3.236], [0.059, 9.286, 5.535], [13.65, 5.907, 6.521], [11.37, 7.651, 3.837], [8.161, 10.213, 4.48], [2.308, 9.783, 2.692], [3.603, 7.309, 5.853], [13.271, 9.12, 0.481], [10.856, 3.007, 7.461], [10.079, 2.655, 11.423], [10.104, 0.718, 5.182], [8.136, 4.412, 1.221], [0.52, 2.406, 1.269], [12.552, 11.351, 8.087], [4.652, 7.899, 13.581], [1.444, 2.236, 11.797], [6.45, 6.941, 3.328], [5.913, 10.368, 2.256], [0.057, 0.829, 5.079], [13.134, 5.191, 9.942], [10.057, 1.733, 1.833], [1.142, 2.34, 7.895], [4.604, 4.401, 12.479], [7.995, 3.598, 5.068], [11.82, 3.923, 3.631], [12.245, 0.321, 10.409], [1.416, 6.035, 2.799], [1.159, 12.55, 13.524], [8.781, 0.25, 9.049]]}}, "notes_on_the_results": {"why_null": "Values of youngs_modulus_gpa, bulk_modulus_gpa and shear_modulus_gpa that aren't known to be sound are left out."}, "run_times": ["melt and quench on a learned NEP in LAMMPS, and an anneal on PET-MAD-S 1.6, 6 runs (97 to 103 atoms): 1,007 to 1,607 s each on 4 vCPUs (AMD EPYC).", "r²SCAN+rVV10 relaxation in our DFT code, 6 runs (97 to 103 atoms): 68 to 162 s each on 8 vCPUs (AMD EPYC, Intel Xeon).", "r²SCAN optical spectrum and HSE06 levels in our DFT code, 6 runs (97 to 103 atoms): 99 to 207 s each on 16 vCPUs (AMD EPYC, Intel Xeon)."]}